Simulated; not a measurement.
{"subject": "Diffusion of O along the Σ17 (410)[001] symmetric tilt boundary of Ag (fcc)", "series": ["Solutes and the host's own atoms diffusing along the Σ17 (410)[001] symmetric tilt boundary of Ag (fcc), in which the moving element changes", "Diffusion of O along grain boundaries of Ag (fcc), in which the boundary changes", "Diffusion of O along the Σ17 (410)[001] symmetric tilt boundary of metals, in which the host changes"], "method": "Plane-wave PAW r²SCAN, at a cutoff of 540 eV, with no spin–orbit coupling, zero-point energy, tunnelling or entropy. The periodic cell has 156 sites and one defect, 10.5 Å from its images. Its size is fixed, as are the atoms at its second boundary, 13.3 Å away. The perfect crystal's cell has 108 sites, and meshes that are about as dense. A learned potential proposed the defect's forms and the hops between them, some of several atoms at once, within about 4.5 Å of the boundary. An optimiser of ours then relaxed on r²SCAN's forces the forms that might be lowest, and the forms and saddles of the lowest routes, aiming at 0.03 eV/Å, on 4 k-points and with a Gaussian smearing of 0.25 eV. Those runs had no spin. Hops in which atoms pass from site to site in a ring round the cell were left out. Each relaxed hop was traced from end to end, in steps that move no atom by more than about 1 Å, so a short one may have no points but its ends and its top. No frequencies were calculated. Each energy is a single point on 20 k-points, with a search for lower electronic states, extrapolated from a smearing of 0.15 eV. There the program solves a few k-points and interpolates to the rest, and the search's trials take a coarser mesh. The other methods are such single points on r²SCAN's deciding structures, on 20 k-points, scaled to their own volume of Ag: PBEsol (510 eV, lengths × 0.9869) and RPBE (510 eV, lengths × 1.0255). Lengths, charges and moments are r²SCAN's. A route is a chain of hops that carries O on without end, at least partly along the named direction, and its migration barrier is its highest point over that defect's lowest form. Each activation energy counts from the lowest state in its own cell, so where the boundary binds the mover it can have a higher one than the crystal and still carry more. An activation energy adds the cost of forming that defect from the lowest state of O in the same cell, with the host's atoms taken from or given to the perfect crystal. O was made to travel only as an interstitial.", "known_errors": "In random cases without a gap, a second search, twice as hard and on another potential, changed the easiest direction's value by 0.03 eV on average (2% of the mean value), and by over 0.1 eV in 4 of 32, and the other direction's by 0.02 eV on average (1% of the mean value), and by over 0.1 eV in 3 of 32. In tests, mostly of metals' grain boundaries, a new search in a cell of about twice the area changed the easiest direction's value by 0.15 eV on average (8% of the mean value), and by over 0.1 eV in 7 of 12, and the other direction's by 0.13 eV on average (6% of the mean value), and by over 0.1 eV in 3 of 11. One ordered boundary or interface at 0 K isn't a real one, which is more disordered and has many routes.", "lab_check": "This sort missed its lab check, of activation energies in metals. Differences between guests in one metal were off by 0.41 eV, or 148% of their measured size. Differences between metals' self-diffusion were off by 0.50 eV, or 54% of their measured size. Most guests' measurements are of the triple product, which includes segregation, and were compared with the route's top over the guest in the perfect crystal. The median of three of our higher-energy boundaries stood for a polycrystal. Each was taken in its easiest direction, though a real polycrystal needs the harder ones too.", "clean_boundary": {"method": "r²SCAN", "crystal": "fcc", "sigma": 17, "disorientation_deg": 28.07, "energy_J_m2": 0.558, "excess_volume_A": 0.37, "work_of_separation_J_m2": 1.59, "roomiest_hole_radius_A": 2.34, "roomiest_hole_radius_in_the_bulk_A": 2.05, "repeat_in_coincidence_cells": 1, "found_by": "A search of 2,292 trials on interatomic potentials, ranked by the learned PET-MAD, varied the grains' slide, the boundary's number of atoms and its repeat, at the crystal's composition. r²SCAN relaxed the lowest candidates, and this is the lowest of those that ended soundly, or the simplest that ties with it."}, "in_the_perfect_crystal": [{"defect": "O on a site", "searched": {"PET-MAD": {"starts": 5, "forms": 1}, "r²SCAN": {"forms": 1}}, "forms": [{"form": "A", "O": {"neighbours_A": {"Ag": [2.29, 2.29, 2.31, 2.31]}, "next_atom_beyond_those_A": 3.04, "Voronoi_volume_A3": 16.0, "from_the_nearest_Ag_site_A": 1.06, "Bader_charge_e": -0.98}, "over_the_lowest_form_eV": {"r²SCAN": 0.0}}], "lowest_form_over_the_lowest_state_of_O_here_eV": {"r²SCAN": 0.38, "PBEsol": 0.25, "RPBE": 0.27}}, {"defect": "O as an interstitial", "searched": {"PET-MAD": {"starts": 23, "forms": 2, "paths": 8}, "r²SCAN": {"forms": 2, "paths": 1}}, "forms": [{"form": "A", "O": {"neighbours_A": {"Ag": [2.24, 2.25, 2.25, 2.25, 2.25, 2.25]}, "next_atom_beyond_those_A": 3.57, "Voronoi_volume_A3": 11.3, "Bader_charge_e": -1.06}, "over_the_lowest_form_eV": {"r²SCAN": 0.0}}, {"form": "B", "O": {"neighbours_A": {"Ag": [2.11, 2.11, 2.12, 2.12]}, "next_atom_beyond_those_A": 3.41, "Voronoi_volume_A3": 13.5, "Bader_charge_e": -1.02}, "over_the_lowest_form_eV": {"r²SCAN": 0.38}}], "lowest_form_over_the_lowest_state_of_O_here_eV": {"r²SCAN": 0.0, "PBEsol": 0.0, "RPBE": 0.0}, "main_hops": [{"hop": 1, "between_forms": ["A", "B"], "atoms_that_move_A": [["O", 1.78]], "O_at_the_top": {"neighbours_A": {"Ag": [2.1, 2.1, 2.11, 2.37]}, "next_atom_beyond_those_A": 2.85, "Voronoi_volume_A3": 12.8, "Bader_charge_e": -1.02}, "top_over_its_two_ends_eV": {"r²SCAN": [0.47, 0.09]}, "top_over_the_lowest_form_eV": {"r²SCAN": 0.47}}], "lowest_route_in_any_direction": {"hops_in_a_repeat": 2, "repeat_A": 2.9, "highest_hop": 1, "migration_barrier_eV": {"r²SCAN": 0.47, "PBEsol": 0.47, "RPBE": 0.36}}}], "at_the_boundary": [{"defect": "O on a site", "searched": {"PET-MAD": {"starts": 26, "forms": 12}, "r²SCAN": {"forms": 3}}, "forms": [{"form": "A", "O": {"height_A": 0.0, "neighbours_A": {"Ag": [2.3, 2.31, 2.46, 2.47, 2.48, 2.49]}, "next_atom_beyond_those_A": 3.06, "Voronoi_volume_A3": 14.3, "from_the_nearest_Ag_site_A": 0.64, "Bader_charge_e": -1.0}, "over_the_lowest_form_eV": {"r²SCAN": 0.0}}, {"form": "B", "O": {"height_A": 1.04, "neighbours_A": {"Ag": [2.24, 2.24, 2.25, 2.3]}, "next_atom_beyond_those_A": 3.12, "Voronoi_volume_A3": 16.6, "from_the_nearest_Ag_site_A": 1.21, "Bader_charge_e": -1.0}, "over_the_lowest_form_eV": {"r²SCAN": 0.08}}], "lowest_form_over_the_lowest_state_of_O_here_eV": {"r²SCAN": 0.5, "PBEsol": 0.43, "RPBE": 0.44}}, {"defect": "O as an interstitial", "searched": {"PET-MAD": {"starts": 76, "forms": 26, "paths": 177}, "r²SCAN": {"forms": 9, "paths": 8, "further_tops_looked_at": 16}}, "forms": [{"form": "A", "O": {"height_A": 0.27, "neighbours_A": {"Ag": [2.24, 2.28, 2.34, 2.35, 2.39, 2.44]}, "next_atom_beyond_those_A": 3.0, "Voronoi_volume_A3": 13.0, "Bader_charge_e": -1.05}, "over_the_lowest_form_eV": {"r²SCAN": 0.0}}, {"form": "B", "O": {"height_A": 1.66, "neighbours_A": {"Ag": [2.24, 2.32, 2.34, 2.35, 2.35]}, "next_atom_beyond_those_A": 2.93, "Voronoi_volume_A3": 13.6, "Bader_charge_e": -1.02}, "over_the_lowest_form_eV": {"r²SCAN": 0.2}}, {"form": "C", "O": {"height_A": 1.03, "neighbours_A": {"Ag": [2.17, 2.19, 2.25, 2.38, 2.54]}, "next_atom_beyond_those_A": 3.01, "Voronoi_volume_A3": 14.3, "Bader_charge_e": -1.02}, "over_the_lowest_form_eV": {"r²SCAN": 0.27}}, {"form": "D", "O": {"height_A": 1.01, "neighbours_A": {"Ag": [2.28, 2.3, 2.35, 2.37, 2.42]}, "next_atom_beyond_those_A": 3.12, "Voronoi_volume_A3": 15.3, "Bader_charge_e": -1.0}, "host_atoms_well_off_their_sites": 1, "over_the_lowest_form_eV": {"r²SCAN": 0.47}}, {"form": "E", "O": {"height_A": 1.81, "neighbours_A": {"Ag": [2.27, 2.27, 2.32, 2.47, 2.5, 2.5, 2.75]}, "next_atom_beyond_those_A": 3.14, "Voronoi_volume_A3": 13.2, "Bader_charge_e": -1.01}, "host_atoms_well_off_their_sites": 3, "over_the_lowest_form_eV": {"r²SCAN": 0.59}}, {"form": "F", "O": {"height_A": 1.72, "neighbours_A": {"Ag": [2.2, 2.26, 2.27, 2.28, 2.28, 2.55]}, "next_atom_beyond_those_A": 3.07, "Voronoi_volume_A3": 12.1, "Bader_charge_e": -1.04}, "over_the_lowest_form_eV": {"r²SCAN": 0.6}}, {"form": "G", "O": {"height_A": 1.81, "neighbours_A": {"Ag": [2.32, 2.32, 2.34, 2.35, 2.35]}, "next_atom_beyond_those_A": 2.83, "Voronoi_volume_A3": 13.3, "Bader_charge_e": -1.01}, "host_atoms_well_off_their_sites": 1, "over_the_lowest_form_eV": {"r²SCAN": 0.64}}, {"form": "H", "O": {"height_A": 1.88, "neighbours_A": {"Ag": [2.36, 2.38, 2.38, 2.38, 2.4, 2.69, 2.82]}, "next_atom_beyond_those_A": 3.2, "Voronoi_volume_A3": 14.1, "Bader_charge_e": -1.0}, "host_atoms_well_off_their_sites": 3, "over_the_lowest_form_eV": {"r²SCAN": 0.65}}], "lowest_form_over_the_lowest_state_of_O_here_eV": {"r²SCAN": 0.0, "PBEsol": 0.0, "RPBE": 0.0}, "main_hops": [{"hop": 1, "between_forms": ["A", "B"], "atoms_that_move_A": [["O", 2.84], ["Ag", 0.95]], "O_at_the_top": {"height_A": 1.32, "neighbours_A": {"Ag": [2.19, 2.21, 2.33, 2.46, 2.61, 2.67]}, "next_atom_beyond_those_A": 2.99, "Voronoi_volume_A3": 13.9, "Bader_charge_e": -1.02}, "top_over_its_two_ends_eV": {"r²SCAN": [0.29, 0.09]}, "top_over_the_lowest_form_eV": {"r²SCAN": 0.29}}, {"hop": 2, "between_forms": ["E", "D"], "atoms_that_move_A": [["Ag", 2.04], ["O", 1.45], ["Ag", 0.87]], "O_at_the_top": {"height_A": 1.76, "neighbours_A": {"Ag": [2.3, 2.3, 2.31, 2.4, 2.57, 2.72, 2.72]}, "next_atom_beyond_those_A": 2.92, "Voronoi_volume_A3": 13.2, "Bader_charge_e": -1.01}, "top_over_its_two_ends_eV": {"r²SCAN": [0.18, 0.3]}, "top_over_the_lowest_form_eV": {"r²SCAN": 0.77}}, {"hop": 3, "between_forms": ["H", "G"], "atoms_that_move_A": [["Ag", 1.84], ["Ag", 1.45], ["O", 0.81]], "O_at_the_top": {"height_A": 1.85, "neighbours_A": {"Ag": [2.36, 2.4, 2.42, 2.43, 2.44, 2.67, 2.7]}, "next_atom_beyond_those_A": 3.19, "Voronoi_volume_A3": 14.0, "Bader_charge_e": -1.0}, "top_over_its_two_ends_eV": {"r²SCAN": [0.15, 0.17]}, "top_over_the_lowest_form_eV": {"r²SCAN": 0.81}}, {"hop": 4, "between_forms": ["E", "H"], "atoms_that_move_A": [["O", 2.6]], "O_at_the_top": {"height_A": 2.0, "neighbours_A": {"Ag": [2.15, 2.16, 2.25, 2.27]}, "next_atom_beyond_those_A": 3.1, "Voronoi_volume_A3": 15.7, "Bader_charge_e": -1.01}, "top_over_its_two_ends_eV": {"r²SCAN": [0.3, 0.23]}, "top_over_the_lowest_form_eV": {"r²SCAN": 0.89}}, {"hop": 5, "between_forms": ["C", "F"], "atoms_that_move_A": [["O", 2.48]], "O_at_the_top": {"height_A": 1.24, "neighbours_A": {"Ag": [2.1, 2.12, 2.21]}, "next_atom_beyond_those_A": 2.62, "Voronoi_volume_A3": 13.8, "Bader_charge_e": -1.02}, "top_over_its_two_ends_eV": {"r²SCAN": [0.72, 0.39]}, "top_over_the_lowest_form_eV": {"r²SCAN": 0.99}}], "lowest_route_along_[001]": {"hops_in_a_repeat": 2, "repeat_A": {"[001]": 4.11, "[1-40]": 0.0}, "highest_hop": 1, "migration_barrier_eV": {"r²SCAN": 0.29, "PBEsol": 0.24, "RPBE": 0.26}}, "lowest_route_along_[1-40]": {"hops_in_a_repeat": 7, "repeat_A": {"[001]": 2.05, "[1-40]": 8.46}, "highest_hop": 5, "migration_barrier_eV": {"r²SCAN": 0.99, "PBEsol": 1.04, "RPBE": 0.83}}}], "result": {"in the perfect crystal": {"carried_in_r²SCAN_by": "O as an interstitial", "activation_energy_eV": {"r²SCAN": 0.47, "PBEsol": 0.47, "RPBE": 0.36}}, "along [001]": {"carried_in_r²SCAN_by": "O as an interstitial", "activation_energy_eV": {"r²SCAN": 0.29, "PBEsol": 0.24, "RPBE": 0.26}}, "along [1-40]": {"carried_in_r²SCAN_by": "O as an interstitial", "activation_energy_eV": {"r²SCAN": 0.99, "PBEsol": 1.04, "RPBE": 0.83}}, "segregation_energy_eV_negative_if_bound": {"r²SCAN": -0.91, "PBEsol": -1.04, "RPBE": -0.8}, "easiest_top_over_the_lowest_state_in_the_perfect_crystal_eV": {"r²SCAN": -0.62, "PBEsol": -0.8, "RPBE": -0.54}, "easiest_direction_less_the_perfect_crystal_eV": {"r²SCAN": -0.18, "PBEsol": -0.23, "RPBE": -0.1}, "agreement": "The methods agree on the sign. In r²SCAN, PBEsol and RPBE the activation energy is lower along the boundary. They span 0.13 eV, or 57% of the largest.", "with_the_segregation_energy_counted": {"about": "That difference plus the segregation energy is the change in the activation energy of the flux of O, while it's dilute and in equilibrium with the perfect crystal. A strongly bound one soon fills its sites, and then gains less.", "easiest_direction_less_the_perfect_crystal_eV": {"r²SCAN": -1.09, "PBEsol": -1.27, "RPBE": -0.9}, "agreement": "The methods agree on the sign. In r²SCAN, PBEsol and RPBE that flux has a lower activation energy along the boundary. They span 0.37 eV, or 29% of the largest."}, "log10_rates": {"about": "The common logarithm of (kT/h) exp(−E/kT), per second, with that activation energy as E. The prefactor is assumed, and entropies and correlation are left out, so it may be off by a few powers of ten.", "at_100_C": {"easiest direction": {"r²SCAN": 9.0, "PBEsol": 9.6, "RPBE": 9.4, "spread": 0.6}, "perfect crystal": {"r²SCAN": 6.5, "PBEsol": 6.5, "RPBE": 8.0, "spread": 1.5}}, "at_400_C": {"easiest direction": {"r²SCAN": 11.0, "PBEsol": 11.4, "RPBE": 11.2, "spread": 0.4}, "perfect crystal": {"r²SCAN": 9.6, "PBEsol": 9.6, "RPBE": 10.5, "spread": 0.9}}}}, "structures": {"of": "O as an interstitial, at the boundary, relaxed in r²SCAN", "cell_A": [[6.1576, -8.4628, 0.0], [6.1576, 8.4628, 0.0], [0.0, 0.0, 26.6189]], "boundary_at_z_A": 13.31, "symbols": "Ag Ag Ag Ag Ag Ag Ag Ag Ag Ag Ag Ag Ag Ag Ag Ag Ag Ag Ag Ag Ag Ag Ag Ag Ag Ag Ag Ag Ag Ag Ag Ag Ag Ag Ag Ag Ag Ag Ag Ag Ag Ag Ag Ag Ag Ag Ag Ag Ag Ag Ag Ag Ag Ag Ag Ag Ag Ag Ag Ag Ag Ag Ag Ag Ag Ag Ag Ag Ag Ag Ag Ag Ag Ag Ag Ag Ag Ag Ag Ag Ag Ag Ag Ag Ag Ag Ag Ag Ag Ag Ag Ag Ag Ag Ag Ag Ag Ag Ag Ag Ag Ag Ag Ag Ag Ag Ag Ag Ag Ag Ag Ag Ag Ag Ag Ag Ag Ag Ag Ag Ag Ag Ag Ag Ag Ag Ag Ag Ag Ag Ag Ag Ag Ag Ag Ag Ag Ag Ag Ag Ag Ag Ag Ag Ag Ag Ag Ag Ag Ag Ag Ag Ag Ag Ag Ag O", "lowest_form_A": [[2.05, 0.47, 0.0], [2.05, 6.83, 0.0], [0.0, 2.59, 0.0], [0.0, 5.06, 1.33], [2.05, 3.0, 1.78], [2.05, 3.0, 24.84], [0.0, 5.06, 25.29], [6.16, 0.47, 0.0], [6.16, 6.83, 0.0], [4.11, 2.59, 0.0], [4.11, 5.06, 1.33], [6.16, 3.0, 1.78], [6.16, 3.0, 24.84], [4.11, 5.06, 25.29], [10.26, 0.47, 0.0], [10.26, 6.83, 0.0], [8.21, 2.59, 0.0], [8.21, 5.06, 1.33], [10.26, 3.0, 1.78], [10.26, 3.0, 24.84], [8.21, 5.06, 25.29], [0.0, 0.89, 2.13], [-0.0, 7.5, 2.54], [2.05, 5.54, 3.17], [-0.0, 3.47, 3.7], [2.05, 1.47, 4.16], [2.05, 7.98, 4.63], [-0.0, 6.0, 5.11], [2.05, 3.99, 5.65], [-0.0, 1.99, 6.16], [2.06, 0.01, 6.64], [2.06, 6.5, 7.11], [-0.01, 4.51, 7.61], [2.06, 2.5, 8.14], [0.01, 0.5, 8.65], [-0.01, 7.02, 9.11], [2.06, 5.05, 9.55], [-0.01, 2.96, 10.06], [2.06, 0.99, 10.68], [2.06, 7.6, 11.15], [0.01, 5.5, 11.5], [2.06, 3.54, 11.86], [0.05, 7.97, 13.31], [-0.19, 1.56, 13.68], [2.06, 5.9, 13.31], [2.06, 3.42, 14.64], [0.0, 5.43, 15.09], [2.06, 7.53, 15.49], [2.06, 0.94, 15.95], [-0.02, 2.9, 16.47], [2.06, 4.96, 17.0], [0.01, 6.98, 17.49], [-0.01, 0.48, 17.98], [2.06, 2.46, 18.45], [0.0, 4.47, 18.98], [2.06, 6.46, 19.48], [2.06, -0.01, 19.98], [0.0, 1.97, 20.46], [2.06, 3.96, 20.96], [0.01, 5.98, 21.49], [2.05, 7.96, 21.97], [2.05, 1.45, 22.46], [0.0, 3.46, 22.92], [2.05, 5.53, 23.44], [0.0, 7.5, 24.07], [-0.0, 0.88, 24.49], [4.1, 0.89, 2.13], [4.11, 7.5, 2.54], [6.16, 5.54, 3.17], [4.11, 3.47, 3.7], [6.16, 1.46, 4.16], [6.16, 7.98, 4.64], [4.11, 6.0, 5.12], [6.16, 3.98, 5.65], [4.11, 1.99, 6.16], [6.15, 0.01, 6.64], [6.17, 6.48, 7.12], [4.12, 4.51, 7.61], [6.18, 2.48, 8.16], [4.11, 0.51, 8.65], [4.12, 7.02, 9.11], [6.17, 5.0, 9.6], [4.12, 2.96, 10.06], [6.14, 0.97, 10.74], [6.17, 7.56, 11.15], [4.11, 5.5, 11.5], [6.09, 3.4, 11.98], [4.07, 7.96, 13.31], [4.31, 1.58, 13.7], [6.14, 5.86, 13.31], [6.3, 3.4, 14.65], [4.11, 5.42, 15.09], [6.15, 7.56, 15.47], [6.2, 0.95, 15.88], [4.14, 2.9, 16.47], [6.16, 4.99, 17.03], [4.1, 6.98, 17.49], [4.13, 0.48, 17.98], [6.16, 2.46, 18.47], [4.11, 4.47, 18.98], [6.16, 6.47, 19.5], [6.17, -0.01, 19.98], [4.1, 1.97, 20.46], [6.16, 3.97, 20.97], [4.1, 5.98, 21.49], [6.15, 7.96, 21.98], [6.16, 1.46, 22.46], [4.1, 3.46, 22.92], [6.16, 5.54, 23.45], [4.1, 7.5, 24.07], [4.11, 0.88, 24.49], [8.21, 0.88, 2.13], [8.21, 7.5, 2.55], [10.26, 5.54, 3.17], [8.21, 3.46, 3.69], [10.26, 1.46, 4.16], [10.26, 7.98, 4.64], [8.21, 5.99, 5.13], [10.26, 3.98, 5.65], [8.21, 1.98, 6.16], [10.27, 0.01, 6.64], [10.25, 6.49, 7.12], [8.21, 4.49, 7.64], [10.25, 2.48, 8.16], [8.21, 0.5, 8.65], [8.21, 7.0, 9.14], [10.26, 5.0, 9.6], [8.22, 2.92, 10.16], [10.29, 0.96, 10.75], [10.26, 7.56, 11.15], [8.22, 5.44, 11.55], [10.34, 3.4, 11.98], [8.22, 7.84, 13.33], [8.22, 1.63, 13.08], [10.29, 5.86, 13.31], [10.15, 3.4, 14.66], [8.22, 5.49, 15.09], [10.29, 7.56, 15.47], [10.23, 0.95, 15.88], [8.22, 2.94, 16.58], [10.27, 4.99, 17.03], [8.22, 6.99, 17.5], [8.22, 0.48, 17.97], [10.27, 2.46, 18.48], [8.22, 4.49, 19.01], [10.27, 6.47, 19.5], [10.26, -0.01, 19.98], [8.21, 1.98, 20.46], [10.27, 3.97, 20.97], [8.21, 5.99, 21.5], [10.27, 7.96, 21.98], [10.26, 1.45, 22.46], [8.21, 3.46, 22.92], [10.26, 5.54, 23.45], [8.21, 7.5, 24.08], [8.21, 0.88, 24.49], [2.07, 1.64, 13.04]], "top_of_the_easiest_route_A": [[2.05, 0.47, 0.0], [2.05, 6.83, 0.0], [0.0, 2.59, 0.0], [0.0, 5.06, 1.33], [2.05, 3.0, 1.78], [2.05, 3.0, 24.84], [0.0, 5.06, 25.29], [6.16, 0.47, 0.0], [6.16, 6.83, 0.0], [4.11, 2.59, 0.0], [4.11, 5.06, 1.33], [6.16, 3.0, 1.78], [6.16, 3.0, 24.84], [4.11, 5.06, 25.29], [10.26, 0.47, 0.0], [10.26, 6.83, 0.0], [8.21, 2.59, 0.0], [8.21, 5.06, 1.33], [10.26, 3.0, 1.78], [10.26, 3.0, 24.84], [8.21, 5.06, 25.29], [-0.0, 0.89, 2.13], [-0.0, 7.51, 2.54], [2.05, 5.55, 3.17], [-0.0, 3.47, 3.7], [2.05, 1.47, 4.16], [2.04, 7.99, 4.64], [-0.0, 6.01, 5.12], [2.04, 3.99, 5.65], [-0.01, 2.01, 6.16], [2.04, 0.03, 6.64], [2.04, 6.5, 7.12], [-0.0, 4.51, 7.63], [2.05, 2.5, 8.17], [-0.02, 0.53, 8.64], [-0.01, 7.03, 9.15], [2.04, 5.04, 9.59], [-0.04, 2.98, 10.1], [2.05, 0.99, 10.72], [2.04, 7.56, 11.18], [-0.02, 5.47, 11.54], [2.08, 3.45, 11.92], [0.01, 7.97, 13.33], [-0.18, 1.72, 12.7], [2.06, 5.83, 13.32], [2.14, 3.29, 14.61], [0.01, 5.38, 15.05], [2.05, 7.54, 15.45], [2.25, 0.92, 16.11], [0.02, 2.86, 16.46], [2.06, 4.93, 16.99], [0.04, 6.94, 17.48], [0.02, 0.46, 18.03], [2.08, 2.46, 18.5], [0.02, 4.43, 18.96], [2.07, 6.44, 19.48], [2.09, -0.02, 19.98], [0.01, 1.96, 20.47], [2.07, 3.96, 20.98], [0.02, 5.96, 21.49], [2.06, 7.95, 21.98], [2.07, 1.44, 22.46], [0.0, 3.45, 22.93], [2.06, 5.53, 23.45], [0.0, 7.49, 24.07], [0.0, 0.87, 24.49], [4.1, 0.89, 2.13], [4.1, 7.51, 2.54], [6.15, 5.55, 3.16], [4.1, 3.47, 3.69], [6.15, 1.47, 4.16], [6.15, 7.99, 4.64], [4.09, 6.01, 5.12], [6.14, 4.0, 5.64], [4.1, 2.0, 6.16], [6.15, 0.02, 6.64], [6.14, 6.52, 7.11], [4.09, 4.51, 7.63], [6.14, 2.5, 8.13], [4.11, 0.52, 8.65], [4.08, 7.03, 9.12], [6.15, 5.06, 9.56], [4.14, 2.96, 10.12], [6.2, 1.0, 10.77], [6.12, 7.61, 11.14], [4.12, 5.5, 11.52], [6.24, 3.49, 11.94], [4.05, 7.98, 13.3], [4.21, 1.67, 12.99], [6.17, 5.93, 13.32], [6.15, 3.37, 14.61], [4.12, 5.44, 15.08], [6.15, 7.52, 15.56], [6.17, 0.94, 15.88], [4.17, 2.94, 16.55], [6.18, 4.99, 17.01], [4.1, 6.97, 17.5], [4.19, 0.46, 18.02], [6.2, 2.47, 18.47], [4.13, 4.47, 19.0], [6.18, 6.45, 19.5], [6.19, -0.03, 19.98], [4.14, 1.97, 20.47], [6.18, 3.97, 20.97], [4.12, 5.98, 21.5], [6.17, 7.96, 21.98], [6.18, 1.45, 22.46], [4.12, 3.45, 22.93], [6.17, 5.54, 23.45], [4.11, 7.5, 24.08], [4.11, 0.88, 24.49], [8.21, 0.89, 2.13], [8.2, 7.51, 2.54], [10.26, 5.55, 3.16], [8.2, 3.48, 3.69], [10.25, 1.48, 4.16], [10.26, 7.99, 4.63], [8.2, 6.02, 5.11], [10.26, 4.0, 5.64], [8.2, 2.01, 6.16], [10.24, 0.03, 6.64], [10.26, 6.52, 7.11], [8.2, 4.54, 7.59], [10.24, 2.52, 8.13], [8.19, 0.52, 8.65], [8.2, 7.06, 9.1], [10.24, 5.07, 9.57], [8.18, 3.01, 10.02], [10.18, 1.01, 10.72], [10.27, 7.64, 11.18], [8.19, 5.59, 11.5], [10.12, 3.51, 11.91], [8.24, 8.07, 13.34], [8.19, 1.63, 13.22], [10.24, 5.9, 13.31], [10.24, 3.36, 14.58], [8.21, 5.45, 15.09], [10.32, 7.5, 15.5], [10.24, 0.93, 15.89], [8.22, 2.9, 16.48], [10.29, 4.93, 16.99], [8.26, 6.93, 17.53], [8.22, 0.46, 17.97], [10.28, 2.43, 18.44], [8.24, 4.45, 18.98], [10.31, 6.43, 19.49], [10.26, -0.03, 19.98], [8.23, 1.96, 20.46], [10.28, 3.95, 20.96], [8.23, 5.98, 21.49], [10.28, 7.95, 21.98], [10.27, 1.44, 22.47], [8.22, 3.45, 22.93], [10.27, 5.53, 23.44], [8.22, 7.5, 24.07], [8.21, 0.88, 24.49], [0.62, 1.1, 14.63]]}, "run_times": ["search for forms and paths on the learned potential PET-MAD, 14 runs (108 to 157 atoms): 2 to 357 s each on 8 vCPUs (AMD EPYC, Intel Xeon).", "search for forms and paths on the learned potential PET-MAD (157 atoms): 2,331 s on 16 vCPUs (AMD EPYC).", "force constants on the learned potential PET-MAD, from which DFT's optimiser starts, 11 runs (156 to 157 atoms): 51 to 110 s each on 8 vCPUs (AMD EPYC, Intel Xeon).", "r²SCAN relaxations of forms, paths and saddles in the DFT code, 14 runs (156 to 157 atoms): 12 to 114 s each on one H100.", "r²SCAN single point, with a search for lower electronic states, in the DFT code, 20 runs (108 to 157 atoms): 46 to 62 s each on one H100.", "PBEsol stresses of the perfect crystal, for its lattice, in the DFT code (1 atoms): 7 s on 16 vCPUs (AMD EPYC).", "PBEsol single point, with a search for lower electronic states, in the DFT code, 8 runs (108 to 157 atoms): 25 to 38 s each on one H100.", "RPBE stresses of the perfect crystal, for its lattice, in the DFT code (1 atoms): 5 s on 16 vCPUs (AMD EPYC).", "RPBE single point, with a search for lower electronic states, in the DFT code, 8 runs (108 to 157 atoms): 18 to 38 s each on one H100.", "r²SCAN relaxations of forms, paths and saddles in the DFT code, 4 runs (108 to 109 atoms): 285 to 956 s each on 8 vCPUs (Intel Xeon).", "r²SCAN single point, with a search for lower electronic states, in the DFT code (108 atoms): 299 s on 16 vCPUs (Intel Xeon 6975P-C).", "PBEsol single point, with a search for lower electronic states, in the DFT code (108 atoms): 161 s on 16 vCPUs (AMD EPYC 9755).", "RPBE single point, with a search for lower electronic states, in the DFT code (108 atoms): 190 s on 16 vCPUs (AMD EPYC 9755)."]}